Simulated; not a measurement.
{"formula": "Ca3Mg2Al4", "space_group": "C2/m", "property": "optical response and colour of a metal", "method": {"name": "r²SCAN", "program": "dft", "known_error": "In our tests on 21 metals, its reflectance near 633 nm missed the measured one by 4 percentage points in the median, but by 19 to 28 in copper, TiN and AuAl₂, and in an earlier test by 38 in VN."}, "notes": ["The spectrum is that of independent particles, without local fields or spin–orbit coupling. The free electrons' damping isn't calculated, but taken as 0.1 eV. The transitions between bands are smeared by 0.1 eV, and their lifetimes, which would smooth peaks and dips, are left out.", "A reflectance is a flat surface's at normal incidence, and the colour is that of its mirror reflection in daylight. They and ε are means over polarisations. The film is free-standing and has that mean ε, and the sunlight is AM1.5G. The sphere is far smaller than the wavelength, and a value for a range is a mean over photon energy. The dip is the lowest clear local minimum from 390 to 750 nm, and its place is only rough.", "The lowest plasmon is taken as the first energy at which ε₁ rises through zero with an ε₂ under 2, or under 5 if that zero is sharp. The strongest peak of energy loss can lie far higher. Over 8 eV ε₁ often grazes zero, so the plasmon can be many eV wide, and another zero could have counted. Its energy hasn't been tested against measurement."], "structure": {"cell": {"a": 11.14, "b": 4.838, "c": 9.139, "beta": 117.99}, "sites": [["Ca", "2a", 0, 0, 0], ["Ca", "4i", 0.3444, 0, 0.3247], ["Mg", "4i", 0.3521, 0, 0.6812], ["Al", "4i", 0.0388, 0, 0.378], ["Al", "4i", 0.2437, 0, 0.9185]], "relaxed_in": "r²SCAN", "starting_structure": "a calculated one from the Alexandria database"}, "values": {"unscreened_plasma_energy_of_free_electrons_eV": 3.2, "least_unscreened_plasma_energy_over_polarisations_eV": 2.66, "polarisation_of_plasmon_and_onset": "in the direction in which the crystal conducts best", "lowest_plasmon_eV": 11.96, "interband_onset_eV": null, "reflectance_percent": {"450 nm": 56, "550 nm": 59, "633 nm": 64, "650 nm": 65}, "permittivity_at_633_nm": {"ε1": -8.9, "ε2": 21}, "dip_in_reflectance": {"wavelength_nm": 460, "reflectance_percent": 56}, "interband_ε2": {"0.5 eV": 23, "0.75 eV": 20, "1 eV": 25, "1.25 eV": 45, "1.5 eV": 43, "2 eV": 20, "3 eV": 15, "5 eV": 3.1}, "plasmonic_quality_−ε1/ε2_at_633_nm": 0.42, "colour_CIELAB": {"L*": 82, "a*": 3, "b*": 3, "C*": 4}, "sunlight_absorbed_by_an_opaque_piece_percent": 39, "daylight_through_a_10_nm_film_percent": 24, "width_of_hyperbolic_range_eV": 0.0, "absorption_of_a_small_sphere_in_water_um2_per_um3": {"400 to 700 nm": 15, "700 to 1350 nm": 3.3}, "mean_interband_ε2_from_800_to_2500_nm": 31}, "ground_state": {"method": "r²SCAN", "program": "dft", "energy_above_hull_meV_per_atom": 78, "magnetic_order": "none"}, "notes_on_the_results": {"notes": ["The free electrons' plasma energy is 3.20 eV (3.6 at 26° from c, 3.3 along b and 2.7 at 54° from a). The plasmon is given for light polarised in the direction in which the crystal conducts best. That polarisation's ε₁ first rises through zero at 0.73 eV, but with an ε₂ of 16 that is too damped to count as a plasmon. The lowest zero that is sharp, or has little loss, is the plasmon at 11.96 eV.", "Up to 8 eV, the mean ε₂ of the transitions between bands has a local peak of 47 at 1.4 eV. For light polarised in the direction in which the crystal conducts best, the ε₂ of the transitions between bands is already over 1 at 0.3 eV, the lowest energy that is looked at, so no onset is given. A clear window, in which it stays under 1 just above the plasmon, is looked for only where the plasmon lies under 5 eV.", "At 633 nm, by axis, ε is −19 + 18i at 58° from a, −4.2 + 21i at 30° from c and −3.9 + 25i along b. Depending on the polarisation, the reflectance runs from 58 to 75%, a contrast of 17 points.", "The absorption of a small sphere of it in water has no strong, clear peak between 0.5 and 5 eV, but rises to 165 μm² per μm³ by 5 eV. The sphere's plasmon needs ε₁ near −3.5 and a small ε₂.", "From 0.37 eV to 0.73 eV, ε₁ is negative for one polarisation and positive for another, and that is the widest of several such stretches. But to count as hyperbolic it has to be larger in size than ε₂ in both, and no such range is 0.05 eV wide. Within that stretch it comes nearest at 0.58 eV, where ε is −17 + 22i at 29° from c and 23 + 30i at 57° from a."]}, "run_times": {"this_property": ["r²SCAN single point with independent-particle optics (9 atoms, 288 k-points, 108 bands, k·p interpolation between the k-points): 77 s on 4 vCPUs (AMD EPYC)."]}}